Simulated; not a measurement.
{"formula": "YSc2Au", "space_group": "Cmcm", "property": "plasma frequency and Fermi velocity", "method": {"name": "r²SCAN", "program": "The DFT code and BoltzTraP2 26.3.1", "known_error": "In our tests on 28 metals, its plasma frequencies missed the measured ones by 13% in the median and were mostly too high, most of all in the magnets Fe and FeSn, at 1.7 and 2.6 times the measured."}, "notes": ["BoltzTraP2 interpolated the bands from 484 irreducible k-points. The sums over the Fermi surface are at 300 K, without spin–orbit coupling. The plasma frequency is Drude's, unscreened. All electrons are taken to have one mean free path λ, which isn't calculated. Correlations that make electrons heavier are left out.", "These are the figures of the magnetic order that is given, and can change much with that order.", "The remaining notes are on the crystal's structure and ground state.", "r²SCAN can give a metal moments that are too large, or that the real one lacks, and can choose the wrong order."], "structure": {"cell": {"a": 3.636, "b": 11.843, "c": 9.16}, "sites": [["Y", "4c", 0, 0.0587, 0.25], ["Sc", "8f", 0, 0.3595, 0.0573], ["Au", "4c", 0, 0.7603, 0.25]], "relaxed_in": "r²SCAN", "starting_structure": "a calculated one from the Alexandria database"}, "values": {"plasma_frequency_eV": 2.27, "rms_fermi_velocity_1e5_m_per_s": 2.4, "resistivity_times_mean_free_path_1e-16_ohm_m2": 25.9, "lowest_plasma_frequency_eV": 1.0, "highest_plasma_frequency_eV": 3.38, "resistivity_times_mean_free_path_along_best_axis_1e-16_ohm_m2": 12.7, "resistivity_times_mean_free_path_along_worst_axis_1e-16_ohm_m2": 98.7, "spin_polarisation_of_current_percent": 11}, "ground_state": {"method": "r²SCAN", "program": "dft", "energy_above_hull_meV_per_atom": 84, "magnetic_order": "ferromagnetic"}, "notes_on_the_results": {"notes": ["The plasma frequency is 3.38 eV along a, 1.75 along c and 1.00 along b, with a root mean square of 2.27.", "The resistivity times λ is 12.7 × 10⁻¹⁶ Ω m² along a, 37.2 along c and 98.7 along b, with a harmonic mean of 25.9.", "The mean plasma frequency is 1.69 eV for the majority spin and 1.52 eV for the minority spin, which add in squares. In these sums the two spins have 0.56 and 0.29 states per eV and atom, with root-mean-square velocities of 2.20 and 2.76 × 10⁵ m/s. With one relaxation time, the current's spin polarisation is 11%, in favour of the majority spin."]}, "run_times": {"this_property": ["r²SCAN single point with band energies, 5 runs (8 atoms, 576 k-points, spin-polarised): from 18 s (bands at 197 k-points) to 77 s (bands at 320 k-points) on 16 vCPUs, summing to 3.4 min.", "BoltzTraP2, band interpolation and Boltzmann transport, 3 runs (8 atoms, 16 bands): from 3 s (88 irreducible k-points) to 6 s (484 irreducible k-points) on 4 vCPUs (AMD EPYC), summing to 13 s.", "Together these used 56 vCPU-minutes."]}}